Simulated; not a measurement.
{"molecule": "Pt(O2CH)2", "what": "How bis(formato)platinum ionises, takes up an electron and breaks into ions, in the gas", "formula": "C2H2O4Pt", "ligands": {"O2CH": "formato"}, "about": "Each species is calculated as one molecule in vacuum, in its lowest form found. Molecules are chosen to fill series, and some have never been made.", "series": ["The ions of M(O2CH)2, in the gas", "The ions of PtX2, in the gas", "Ions by the loss of O2CH from M(O2CH)2, in the gas", "Ions by the loss of X from PtX2, in the gas"], "method": {"program": "PySCF 2.15.1, with density fitting. Our own code converges most of its orbitals, by direct minimisation, moves the atoms, and does some of its sums in a faster order.", "structures": "Relaxed in ωB97X-D3(BJ) and def2-TZVP (def2-SVP on C and H past 12 atoms), with core potentials beyond Kr, and with diffuse s and p functions for an anion. Differences of its forces gave the harmonic vibrations. Hirshfeld's charges and spins rest on spherical, spin-restricted Hartree–Fock atoms in their ground configurations, with fractional fillings.", "search": "A neutral's shapes, conformers and spins were searched with the learned potential OrbMol-v2, and then with DFT. Each ion was relaxed in its likely spins, first in def2-SVP, from the neutral's structure, from forms that the potential proposed and, with up to 8 atoms, from stretched and bent ones. It's the lowest form that any start reached, even if its bonds changed. Other isomers weren't searched for, and may lie lower.", "energies": "Differences of single points on those structures, with all electrons and scalar relativity (X2C), in x2c-TZVPPall with diffuse s, p and d functions (on H, x2c-TZVPall with a diffuse s). Each electronic state is the lowest found in ωB97X-D3(BJ), and the other methods start from it. Open shells are unrestricted, and so is a singlet where that was found to lower it. The main method is ωB97M-V, whose VV10 term is added after convergence, and B2GP-PLYP is a double hybrid. Each species has the spin that is lowest in ωB97M-V, unless all three other functionals put another lower. PBE0, and r²SCAN more so, tend to spread a hole or an extra electron too widely, which makes such ions too stable. An anion counts only if it holds its electron, in ωB97M-V and at its own structure, since the energy of one that doesn't depends on the basis.", "CCSD(T)": "On BHandHLYP's determinant of the same state, in x2c-QZVPPall with diffuse s to f functions (on H, x2c-TZVPPall with diffuse s and p). The empty orbitals are cut to the natural ones with fillings over about 10⁻⁴, and MP2 adds the rest. The valence is correlated, with the outer core of groups 1 to 12 and the filled d shell of groups 13 and 14. It isn't extrapolated to a complete basis.", "shared_terms": "Every method's value includes the same spin–orbit shift, from two-component X2C with Boettger's screening, in a split-valence basis, with 30% exact and 70% non-collinear Slater exchange, whose spin part is scaled where a transition metal's spin would otherwise change. In tests that scaling itself lowered a state by up to 0.14 eV (2% of an ionisation energy), and which states had it isn't recorded. The shift can also miss much of a degenerate level's lowering, which matters most in small radicals of heavy metals. Adiabatic values and thresholds are for 0 K, with the same unscaled zero-point energies. Vertical ones have none. An affinity is positive where the anion lies below the neutral.", "neutrals_whose_search_was_refined_in_PBE0-D3(BJ)_in_dft": ["O2CH"]}, "checks_against_measurements": ["On 24 measured vertical ionisation energies of transition metals' compounds (d⁰ and d¹⁰ halides and oxides, metallocenes and two carbonyls), ωB97M-V is off by a mean of 0.22 eV (2.3%), which passes the limit of 5% that was set beforehand, as do its trends. It had no case like this one, so this counts as unchecked.", "On 23 measured adiabatic ionisation energies of transition metals' compounds (small oxides, carbonyls, Cp compounds and three monofluorides), ωB97M-V is off by a mean of 0.22 eV (2.9%), which passes the limit of 5% that was set beforehand, as do its trends. It had no case like this one, so this counts as unchecked.", "On 36 measured adiabatic electron affinities of transition metals' compounds (mostly oxides and carbonyls, with only two halides), ωB97M-V is off by a mean of 0.20 eV (9.8%), which passes the limit of 12% that was set beforehand, as do its trends. It had no case like this one, so this counts as unchecked.", "On 14 measured vertical detachment energies (two thirds of them of metal halides' closed-shell anions), ωB97M-V is off by a mean of 0.13 eV (2.7%), but that is too few to judge. It gave no value for 1 more. Its mean signed error is -2.0%, and its largest is 0.22 eV. Its differences between related molecules are 17% off, and 5 of the 5 that are clearly not zero have the right sign. The other methods' mean errors are PBE0-D3(BJ) 11.1% on 14, r²SCAN-D4 15.0% on 14, B2GP-PLYP-D3(BJ) 5.4% on 14, CCSD(T) 1.2% on 14.", "On 16 measured thresholds of dissociative ionisation (of halomethanes, three hydrides and three carbonyls), ωB97M-V is off by a mean of 0.25 eV (2.1%), which passes the limit of 3% that was set beforehand, as do its trends. It had no case like this one, so this counts as unchecked.", "Vertical affinities and the other thresholds have no check of their own."], "check_of_the_search": "120 of these molecules, of up to 25 atoms, were drawn at random and calculated again from other starts, with twice the search. Of 63 main-group ones, 59 kept their ionisation energies and adiabatic affinity within 0.05 eV (about 0.5% of an ionisation energy), and in 1 a value changed by over 0.2 eV or only one search found the ion. Of 57 with a transition metal, 54 kept their ionisation energies and adiabatic affinity within 0.05 eV (about 0.5% of an ionisation energy), and in none a value changed by over 0.2 eV or only one search found the ion.", "check_in_a_second_code": "Psi4 1.11 repeated ωB97M-V's single points for 56 small molecules drawn at random, from its own first guess and with no search for the electronic state. Of 99 adiabatic ionisation energies and affinities, 88 agree within 0.02 eV (about 0.2% of an ionisation energy, or 1% of an affinity), and 9 differ by over 0.1 eV. In 8 of those Psi4's total energies are the higher, as they would be if it stopped in a higher state. The median difference is 0.3 meV. ", "ionisation": {"vertical_ionisation_energy": {"eV": {"ωB97M-V": 9.6, "PBE0-D3(BJ)": 9.42, "r²SCAN-D4": 9.18, "B2GP-PLYP-D3(BJ)": 9.58, "CCSD(T)": 9.59}, "agreement": "They agree on its sign, and span 0.42 eV (4% of ωB97M-V's).", "of_which_eV": {"spin–orbit": -0.24}}, "adiabatic_ionisation_energy": {"eV": {"ωB97M-V": 9.43, "PBE0-D3(BJ)": 9.25, "r²SCAN-D4": 9.05, "B2GP-PLYP-D3(BJ)": 9.42, "CCSD(T)": 9.43}, "agreement": "They agree on its sign, and span 0.38 eV (4% of ωB97M-V's).", "of_which_eV": {"zero-point": -0.03, "spin–orbit": -0.19}}, "the_ion's_relaxation_from_the_neutral's_structure_in_ωB97M-V_eV": -0.19, "the_orbital_that_is_emptied_in_ωB97M-V": {"percent_on": {"Pt 5d": 79, "O 2p": 21}, "rms_radius_Å": 1.3, "without_that_electron_it_is_a": "doublet"}}, "attachment": {"vertical_electron_affinity": {"eV": {"ωB97M-V": 0.23, "PBE0-D3(BJ)": 0.28, "r²SCAN-D4": 0.26, "B2GP-PLYP-D3(BJ)": 0.38, "CCSD(T)": 0.33}, "agreement": "They agree on its sign, and span 0.15 eV (65% of ωB97M-V's).", "of_which_eV": {"spin–orbit": -0.09}}, "adiabatic_electron_affinity": {"the_ion_is": "rearranged", "eV": {"ωB97M-V": 1.92, "PBE0-D3(BJ)": 1.86, "r²SCAN-D4": 1.76, "B2GP-PLYP-D3(BJ)": 1.95, "CCSD(T)": 1.8}, "agreement": "They agree on its sign, and span 0.19 eV (10% of ωB97M-V's).", "of_which_eV": {"zero-point": 0.09, "spin–orbit": 0.11}}, "anion's_vertical_detachment_energy": {"the_ion_is": "rearranged", "eV": {"ωB97M-V": 3.79, "PBE0-D3(BJ)": 3.68, "r²SCAN-D4": 3.51, "B2GP-PLYP-D3(BJ)": 3.93, "CCSD(T)": 3.88}, "agreement": "They agree on its sign, and span 0.42 eV (11% of ωB97M-V's).", "of_which_eV": {"spin–orbit": -0.15}}, "the_ion's_relaxation_from_the_neutral's_structure_in_ωB97M-V_eV": -1.39, "the_extra_electron's_orbital_in_the_relaxed_anion_in_ωB97M-V": {"percent_on": {"Pt 5d": 80, "O 2p": 17}, "rms_radius_Å": 1.4, "without_that_electron_it_is_a": "triplet"}, "notes": ["Pt(O2CH)2⁻ has 2 stretched or broken Pt–O bonds (2.90 Å).", "A spectrum is unlikely to show the adiabatic value, since that form is so unlike the neutral, and a barrier may lie between them."]}, "breaking": {"a_threshold_is": "The least energy that an electron has to bring, for two parts at rest in their lowest forms. An ion can appear later than that, since no barrier or rate of breaking is calculated, and attachment happens only at the molecule's resonances, which aren't calculated either. A negative threshold means that the step gives out energy. To break a bond into neutrals or an ion pair, an electron usually has to excite the molecule first, which can take several eV more than the energy given. Only the breaks that are listed were calculated, and another, such as one within a ligand or the loss of H2 or HX, may need less.", "breaks": [{"parts": [{"species": "Pt(O2CH)", "name": "(formato)platinum", "spins": {"Pt(O2CH)": "doublet", "Pt(O2CH)⁺": "singlet", "Pt(O2CH)⁻": "singlet"}, "in_ωB97M-V_eV": {"adiabatic ionisation energy": 8.56, "adiabatic electron affinity, to Pt(O2CH)⁻ (rearranged)": 2.08}, "notes": ["Pt(O2CH)⁻ has 1 stretched or broken Pt–O bond (4.02 Å).", "In the search's def2-SVP, the lowest form with the neutral's bonds is a triplet 0.4 eV higher, which may not be a minimum."]}, {"species": "O2CH", "name": "the neutral radical of the formato ligand", "spins": {"O2CH": "doublet", "O2CH⁺": "singlet", "O2CH⁻": "singlet"}, "in_ωB97M-V_eV": {"adiabatic ionisation energy, to O2CH⁺ (rearranged)": 7.45, "adiabatic electron affinity": 3.5}, "notes": ["O2CH⁺ has 1 stretched or broken C–H bond (1.91 Å) and 1 new O–H contact at a bonding distance (0.99 Å).", "In the search's def2-SVP, the lowest form with the neutral's bonds is a triplet 4.2 eV higher, which may not be a minimum."]}], "thresholds": [{"bond dissociation energy at 0 K": "Pt(O2CH)2 → Pt(O2CH) + O2CH", "eV": {"ωB97M-V": 4.64, "PBE0-D3(BJ)": 4.58, "r²SCAN-D4": 4.67, "B2GP-PLYP-D3(BJ)": 4.85, "CCSD(T)": 4.93}, "agreement": "They agree on its sign, and span 0.35 eV (8% of ωB97M-V's).", "of_which_eV": {"zero-point": -0.23, "spin–orbit": 0.04}}, {"dissociative ionisation": "e⁻ + Pt(O2CH)2 → Pt(O2CH)⁺ + O2CH + 2 e⁻", "eV": {"ωB97M-V": 13.2, "PBE0-D3(BJ)": 13.11, "r²SCAN-D4": 13.17, "B2GP-PLYP-D3(BJ)": 13.38, "CCSD(T)": 13.38}, "agreement": "They agree on its sign, and span 0.27 eV (2% of ωB97M-V's).", "of_which_eV": {"zero-point": -0.21, "spin–orbit": -0.08}, "dissociation_energy_of_Pt(O2CH)2⁺_into_these_in_ωB97M-V_eV": 3.77}, {"dissociative ionisation": "e⁻ + Pt(O2CH)2 → Pt(O2CH) + O2CH⁺ (rearranged) + 2 e⁻", "eV": {"ωB97M-V": 12.09, "PBE0-D3(BJ)": 12.23, "r²SCAN-D4": 12.48, "B2GP-PLYP-D3(BJ)": 12.2, "CCSD(T)": 12.35}, "agreement": "They agree on its sign, and span 0.39 eV (3% of ωB97M-V's).", "of_which_eV": {"zero-point": -0.13, "spin–orbit": 0.04}, "dissociation_energy_of_Pt(O2CH)2⁺_into_these_in_ωB97M-V_eV": 2.66}, {"dissociative attachment": "e⁻ + Pt(O2CH)2 → Pt(O2CH)⁻ (rearranged) + O2CH", "eV": {"ωB97M-V": 2.56, "PBE0-D3(BJ)": 2.34, "r²SCAN-D4": 2.34, "B2GP-PLYP-D3(BJ)": 2.41, "CCSD(T)": 2.5}, "agreement": "They agree on its sign, and span 0.22 eV (9% of ωB97M-V's).", "of_which_eV": {"zero-point": -0.24, "spin–orbit": -0.01}, "dissociation_energy_of_Pt(O2CH)2⁻_into_these_in_ωB97M-V_eV": 4.48}, {"dissociative attachment": "e⁻ + Pt(O2CH)2 → Pt(O2CH) + O2CH⁻", "eV": {"ωB97M-V": 1.15, "PBE0-D3(BJ)": 1.24, "r²SCAN-D4": 1.47, "B2GP-PLYP-D3(BJ)": 1.24, "CCSD(T)": 1.35}, "agreement": "They agree on its sign, and span 0.32 eV (28% of ωB97M-V's).", "of_which_eV": {"zero-point": -0.17, "spin–orbit": 0.04}, "dissociation_energy_of_Pt(O2CH)2⁻_into_these_in_ωB97M-V_eV": 3.06}, {"ion pair": "e⁻ + Pt(O2CH)2 → Pt(O2CH)⁺ + O2CH⁻ + e⁻", "eV": {"ωB97M-V": 9.7, "PBE0-D3(BJ)": 9.77, "r²SCAN-D4": 9.96, "B2GP-PLYP-D3(BJ)": 9.77, "CCSD(T)": 9.81}, "agreement": "They agree on its sign, and span 0.26 eV (3% of ωB97M-V's).", "of_which_eV": {"zero-point": -0.15, "spin–orbit": -0.08}}]}], "notes": ["In ωB97M-V the lowest dissociative ionisation here is e⁻ + Pt(O2CH)2 → Pt(O2CH) + O2CH⁺ (rearranged) + 2 e⁻, at 12.09 eV. It's the lowest in the other methods too.", "Of the thresholds given, the lowest whose ion keeps its own bonds is e⁻ + Pt(O2CH)2 → Pt(O2CH)⁺ + O2CH + 2 e⁻, at 13.20 eV.", "In ωB97M-V the lowest dissociative attachment here is e⁻ + Pt(O2CH)2 → Pt(O2CH) + O2CH⁻, at 1.15 eV. It's the lowest in the other methods too."]}, "structures": [{"species": "Pt(O2CH)2", "spin": "singlet", "spins_relaxed": ["singlet", "triplet"], "starts_relaxed": {"by the learned potential": 38, "by DFT": 3}, "in_ωB97X-D3(BJ)": {"parts": [{"part": "Pt", "count": 1, "Hirshfeld_charge_e": 0.41}, {"part": "O2CH", "count": 2, "distances_Å": {"Pt–O": [2.054, 2.054]}, "Hirshfeld_charge_e": -0.2}], "angles_degrees": {"O–Pt–O": [63, 117, 180]}, "zero_point_energy_eV": 1.35, "atoms_Å": "Pt 0.000 0.000 0.000; O 1.341 -0.315 -1.523; C 1.250 -1.563 -1.343; O 0.473 -1.953 -0.424; H 1.816 -2.273 -1.953; O -1.342 0.315 1.522; C -1.251 1.563 1.342; O -0.474 1.953 0.424; H -1.816 2.273 1.954"}}, {"species": "Pt(O2CH)2⁺", "spin": "doublet", "⟨S²⟩_in_ωB97M-V": 0.75, "spins_relaxed": ["doublet", "quartet"], "starts_relaxed": {"by the learned potential": 28, "by DFT": 3}, "in_ωB97X-D3(BJ)": {"parts": [{"part": "Pt", "count": 1, "Hirshfeld_charge_e": 0.81, "Hirshfeld_spin": 0.76}, {"part": "O2CH", "count": 2, "distances_Å": {"Pt–O": [1.991, 1.992]}, "Hirshfeld_charge_e": 0.1, "Hirshfeld_spin": 0.12}], "angles_degrees": {"O–Pt–O": [65, 115, 180]}, "zero_point_energy_eV": 1.322, "atoms_Å": "Pt 0.000 0.000 0.000; O 0.885 0.202 -1.773; C 1.545 -0.876 -1.590; O 1.294 -1.439 -0.470; H 2.251 -1.278 -2.317; O -0.886 -0.203 1.772; C -1.540 0.880 1.593; O -1.290 1.442 0.473; H -2.241 1.285 2.324"}}, {"species": "Pt(O2CH)2⁻", "spin": "doublet", "⟨S²⟩_in_ωB97M-V": 0.75, "starts_relaxed": {"by the learned potential": 24, "by DFT": 3}, "in_ωB97X-D3(BJ)": {"parts": [{"part": "Pt", "count": 1, "Hirshfeld_charge_e": 0.17, "Hirshfeld_spin": 0.9}, {"part": "O2CH", "count": 2, "distances_Å": {"Pt–O": [2.05, 2.898]}, "Hirshfeld_charge_e": -0.58, "Hirshfeld_spin": 0.05}], "angles_degrees": {"O–Pt–O": [50, 130, 179, 180]}, "zero_point_energy_eV": 1.264, "atoms_Å": "Pt 0.000 0.000 0.000; O 1.315 -0.649 -1.433; C 1.393 -1.926 -1.431; O 0.786 -2.701 -0.696; H 2.096 -2.322 -2.194; O -1.313 0.649 1.434; C -1.403 1.925 1.423; O -0.807 2.700 0.679; H -2.106 2.321 2.186"}}], "run_times": ["search over shapes, conformers and spins, with the learned potential OrbMol-v2, 2 runs (5 to 9 atoms): 20 to 35 s each on 4 vCPUs (AMD EPYC, Intel Xeon).", "ωB97X-D3(BJ) relaxations of a neutral species, with its vibrations, and its single points in four functionals and with spin–orbit coupling, and its ions at that structure, its Hartree–Fock orbitals and its dipole in small fields, in PySCF (9 atoms): 830 s on 8 vCPUs (AMD EPYC).", "CCSD(T) in a quadruple-zeta basis, in PySCF, 6 runs (9 atoms): 1,782 to 8,059 s each on 32 vCPUs (AMD EPYC, Intel Xeon).", "search over the ions' shapes, conformers and spins, with the learned potential OrbMol-v2, 3 runs (4 to 9 atoms): 30 to 52 s each on 4 vCPUs (AMD EPYC).", "ωB97X-D3(BJ) relaxations of a cation, with its vibrations, and its single points in four functionals and with spin–orbit coupling, in PySCF (9 atoms): 899 s on 8 vCPUs (Intel Xeon).", "ωB97X-D3(BJ) relaxations of an anion, with its vibrations, and its single points in four functionals and with spin–orbit coupling, in PySCF (9 atoms): 1,292 s on 8 vCPUs (AMD EPYC).", "ωB97X-D3(BJ) relaxations of a neutral species, with its vibrations, and its single points in four functionals and with spin–orbit coupling, and its ions at that structure, its Hartree–Fock orbitals and its dipole in small fields, in PySCF, 2 runs (4 to 5 atoms): 156 to 1,418 s each on 4 vCPUs (AMD EPYC).", "CCSD(T) in a quadruple-zeta basis, in PySCF, 6 runs (5 atoms): 117 to 782 s each on 16 vCPUs (AMD EPYC, Intel Xeon).", "ωB97X-D3(BJ) relaxations of a cation, with its vibrations, and its single points in four functionals and with spin–orbit coupling, in PySCF, 2 runs (4 to 5 atoms): 100 to 382 s each on 4 vCPUs (AMD EPYC).", "ωB97X-D3(BJ) relaxations of an anion, with its vibrations, and its single points in four functionals and with spin–orbit coupling, in PySCF, 2 runs (4 to 5 atoms): 104 to 909 s each on 4 vCPUs (AMD EPYC).", "CCSD(T) in a quadruple-zeta basis, in PySCF, 3 runs (4 atoms): 13 to 82 s each on 4 vCPUs (AMD EPYC)."]}